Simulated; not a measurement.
{"series": "The residual resistivity of Al3Y (D019) as it loses its order", "what_changes": "the long-range chemical order, and lastly the lattice", "about": "These values are gathered from the members' own records, and the series may have further members that aren't given here. A pair of members is compared in the methods that have both. The methods disagree on it if two put it in opposite orders, each by more than any stated margin, and it's otherwise too close to tell if one is within that margin. Signs are counted likewise. A percentage is null where the mean size is within the margin. Agreement between methods doesn't show that they're right.", "quantities": [{"quantity": "the residual resistivity, in µΩ·cm", "methods_and_checks": [{"for": ["an order of 0.75", "an order of 0.00"], "about": "The Kubo–Greenwood formula on plane-wave DFT in VASP, with our own extrapolation from an added scattering rate η to none, in three random supercells of about 200 sites, with their atoms at rest after relaxations by a learned potential and then PBEsol. The cells' scatter leaves a value unsure by several per cent or more, in all the methods alike, so close members' order is unsure. We didn't calculate whether a crystal would hold so much disorder. We compared about 680 of our results with about 3 defects for each 100 sites, in PBEsol, with the dilute limit by another method and program, which they needn't match exactly. In hosts with ample carriers, about 530 defects with no spin gave a median of 0.99 times that limit, with four fifths between 0.78 and 1.22 times, and all between 0.3 and 2.5. Another 70 weak scatterers, whose limit is under 5 µΩ·cm, gave 0.8 to 2.3 times, and 34 that were run with spin 0.2 to 1.9. In semimetals and other hosts with few carriers, 46 gave 0.1 to 3.3 times. That leaves out the cases that we call unresolved and ten whose guests lay in another place, and no larger amount was compared. The functionals share these errors, so their spread is no bound on them. This method narrowly passed its lab check on crystals. r²SCAN (or PBEsol, for three with moments) was off by a factor of 1.32 on average, where our limit for passing is 1.35, against the measured residual resistivities of 21 crystals with 2 to 26% of vacancies or solutes. It gave 0.6 to 1.3 times the measured value, but 3.5 times for one nitride whose perfect crystal is unstable. It put in the right order all ten pairs that differ only in amount, and whose measured values differ by over 20%. None had interstitials or exchanged atoms, and none was of NiAl, TiN, Ru, Mo, Rh or Ir."}, {"for": ["amorphous"], "about": "The Kubo–Greenwood formula on plane-wave DFT in VASP, with our own extrapolation from an added scattering rate η to none, in three glasses of about 140 atoms that a learned potential quenched, with their atoms at rest after relaxations by a learned potential and then PBEsol. The cells' scatter leaves a value unsure by several per cent or more, in all the methods alike, so close members' order is unsure. We haven't tested the size of the glass's cell, or the speed of its quench. This method missed its lab check on glasses. r²SCAN (or PBEsol, for one with moments) was off by a factor of 1.5 on average, where our limit for passing is 1.35, against the measured resistivities of 14 amorphous alloys of transition metals with Si, Al or N. It was too low for 12 of them, and sevenfold too low for the richest in Si. It also put two of Ti with Si in the wrong order, among three pairs that differ only in composition. All were of two elements, only one had N, and none had Cu, Ru, Rh, Ir, B, C, O or two transition metals."}], "members": [{"member": "an order of 0.75", "note": "In the relaxation up to 14% of a cell's atoms on sites moved by over 0.6 Å, so the lattice has partly rebuilt itself, and the name says only how it began.", "r²SCAN": 102.0, "PBEsol": 102.0, "LDA": 103.0}, {"member": "an order of 0.00", "note": "In the relaxation up to 90% of a cell's atoms on sites moved by over 0.6 Å, so the lattice has partly rebuilt itself, and the name says only how it began. A cell changed its shape by 10%, which a film's surroundings might not allow.", "r²SCAN": 128.0, "PBEsol": 123.0, "LDA": 123.0}, {"member": "amorphous", "r²SCAN": 130.0, "PBEsol": 127.0, "LDA": 127.0}], "agreement": {"margin": 2.0, "all methods": {"on_each_member's_sign": {"agree": 3, "disagree": 0}, "on_each_pair's_order": {"agree": 2, "disagree": 0, "too_close_to_tell": 1}}, "PBEsol against r²SCAN": {"on_each_member's_sign": {"agree": 3, "disagree": 0}, "on_each_pair's_order": {"agree": 2, "disagree": 0, "too_close_to_tell": 1}, "mean_difference": -2.67, "mean_absolute_difference_as_percent_of_the_mean_size": 2.2, "mean_absolute_difference_in_changes_between_members_as_percent_of_their_mean_size": 17.9}, "LDA against r²SCAN": {"on_each_member's_sign": {"agree": 3, "disagree": 0}, "on_each_pair's_order": {"agree": 2, "disagree": 0, "too_close_to_tell": 1}, "mean_difference": -2.33, "mean_absolute_difference_as_percent_of_the_mean_size": 2.5, "mean_absolute_difference_in_changes_between_members_as_percent_of_their_mean_size": 21.4}}}]}